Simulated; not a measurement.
{"formula": "BaNbO2N", "space_group": "P4/mmm", "property": "electric field gradients and quadrupole couplings", "method": {"name": "r²SCAN", "program": "dft", "known_error": "In our tests on 74 crystals, 83 quadrupole couplings of various elements lay typically 10% from the measured ones, and within 25% four times in five, though small ones can be far off."}, "notes": ["The gradients are for atoms at rest. Vzz is the tensor's principal value of largest size. A coupling is the size of eQVzz/h, for the isotope's tabulated quadrupole moment Q (Stone, IAEA, INDC(NDS)-0833, 2021)."], "caution": "The crystal's structure or ground state is in some doubt; see the notes after the results.", "structure": {"cell": {"a": 4.117, "c": 4.099}, "sites": [["Ba", "1a", 0, 0, 0], ["Nb", "1d", 0.5, 0.5, 0.5], ["O", "2e", 0, 0.5, 0.5], ["N", "1c", 0.5, 0.5, 0]], "relaxed_in": "r²SCAN", "starting_structure": "a calculated one from the Open Quantum Materials Database"}, "values": {"sites": {"Ba": {"Vzz_1e21_V_per_m2": 7.5, "asymmetry": 0.0, "isotope": "137Ba", "quadrupole_coupling_size_MHz": 42.8, "highest_NQR_line_MHz": 21.4}, "Nb": {"Vzz_1e21_V_per_m2": -19.2, "asymmetry": 0.0, "Vzz_axis": "along c (towards a neighbouring N)", "isotope": "93Nb", "quadrupole_coupling_size_MHz": 148, "highest_NQR_line_MHz": 24.7}, "O": {"Vzz_1e21_V_per_m2": -3.46, "asymmetry": 0.47, "isotope": "17O", "quadrupole_coupling_size_MHz": 2.14, "highest_NQR_line_MHz": 0.619}, "N": {"Vzz_1e21_V_per_m2": -3.2, "asymmetry": 0.0, "isotope": "14N", "quadrupole_coupling_size_MHz": 1.58, "highest_NQR_line_MHz": 1.19}}}, "ground_state": {"method": "r²SCAN", "program": "dft", "energy_above_hull_meV_per_atom": 88, "magnetic_order": "none"}, "notes_on_the_results": {"notes": ["By Löwdin's projections, Nb's d orbitals hold 3.18 electrons, and dxy + dx²−y² − (dxz + dyz)/2 − dz² is −0.35, with z along the axis of Vzz. These counts move charge from anions to cations, so they compare only between sites with like neighbours, and to about 0.03 electron. A positive imbalance makes Vzz more positive, but uneven p orbitals, which aren't counted, often outweigh it.", "The remaining notes are on the crystal's structure and ground state.", "The crystal's relaxation began in space group I4/mcm with 10 atoms in the primitive cell, and ended within 0.03 Å of the higher symmetry of space group P4/mmm.", "The crystal lies 88 meV per atom above another structure of this formula, one from our own calculations in space group Pmc2_1.", "In r²SCAN, a gap as narrow as this crystal's is often half the real one, or less."]}, "run_times": {"this_property": ["r²SCAN single point with electric field gradients (5 atoms, 588 k-points): 9 s on 4 vCPUs (Intel Xeon).", "r²SCAN single point (5 atoms, 588 k-points): 7 s on 4 vCPUs (Intel Xeon).", "Together these used 64 vCPU-seconds."]}}